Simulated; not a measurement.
{"formula": "La4FeSb2S10", "space_group": "Pbcm", "property": "Bader charges", "method": {"name": "r²SCAN, with Bader's analysis of the density", "program": "our DFT code", "known_error": "In our tests on over 100 crystals, our DFT code's and VASP's mean charges of an element differed by 0.01 e in the median, and by about 0.3 e at most, in perchlorates, where our DFT code's match a calculation with all the electrons."}, "notes": ["Sites are numbered by element in the order of the structure's list, and are given only where an element's atoms differ by 0.05 e or more.", "A Bader charge is not an oxidation state: in a salt it's usually smaller, and in an alloy it also counts how the atoms share the space.", "Our own script averages the atoms' charges, and gives any maximum of the density on a bond between two like atoms of a non-metal or metalloid to those atoms.", "The values leave out spin–orbit coupling.", "The remaining notes are on the crystal's structure and ground state.", "r²SCAN can choose the wrong magnetic order, or give one to a crystal that really has none."], "caution": "The crystal's structure or ground state is in some doubt; see the notes after the results.", "structure": {"cell": {"a": 15.109, "b": 7.679, "c": 13.352}, "sites": [["La", "4c", 0.1245, 0.25, 0], ["La", "4c", 0.6256, 0.25, 0], ["La", "4d", 0.1907, 0.618, 0.25], ["La", "4d", 0.4376, 0.3773, 0.25], ["Fe", "4c", 0.3767, 0.25, 0], ["Sb", "4d", 0.0366, 0.9566, 0.25], ["Sb", "4d", 0.2841, 0.0455, 0.25], ["S", "4d", 0.1265, 0.2354, 0.25], ["S", "4d", 0.3739, 0.7598, 0.25], ["S", "8e", 0.0441, 0.5744, 0.1049], ["S", "8e", 0.2088, 0.588, 0.605], ["S", "8e", 0.2914, 0.0768, 0.6012], ["S", "8e", 0.4639, 0.0884, 0.1045]], "relaxed_in": "r²SCAN", "starting_structure": "a measured one from the Crystallography Open Database"}, "values": {"mean_charges_e": {"La": 1.94, "Fe": 1.03, "Sb": 1.21, "S": -1.12}, "charges_of_unlike_sites_e": {"La1": 2.01, "La2": 1.97, "La3": 1.89, "La4": 1.88, "S1": -1.05, "S2": -1.15, "S3": -1.04, "S4": -1.03, "S5": -1.22, "S6": -1.21}, "mean_basin_volumes_Å3": {"La": 20.5, "Fe": 11.8, "Sb": 19.7, "S": 25.4}}, "ground_state": {"method": "r²SCAN", "program": "our DFT code", "energy_above_hull_meV_per_atom": 0, "magnetic_order": "antiferromagnetic"}, "notes_on_the_results": {"notes": ["The remaining notes are on the crystal's structure and ground state.", "The ground state's band edges weren't searched for again with spin–orbit coupling, so its gap with that may be too wide.", "Without a U, the gap in r²SCAN of a compound with moments on an open d shell can be several times too narrow."]}, "run_times": {"this_property": ["Our DFT code, r²SCAN single point with Bader charges (68 atoms, 45 k-points, spin-polarised): 15 min on 16 vCPUs (AMD EPYC)."]}}